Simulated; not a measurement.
{"formula": "MgGaTe3", "space_group": "P2_1/m", "property": "electric field gradients and quadrupole couplings", "method": {"name": "r²SCAN+rVV10", "program": "dft", "known_error": "In our tests on 74 crystals, 83 quadrupole couplings of various elements lay typically 10% from the measured ones, and within 25% four times in five, though small ones can be far off."}, "notes": ["The gradients are for atoms at rest. Vzz is the tensor's principal value of largest size. A coupling is the size of eQVzz/h, for the isotope's tabulated quadrupole moment Q (Stone, IAEA, INDC(NDS)-0833, 2021). A site's number counts its element's sites in the structure's order.", "Spin–orbit coupling is left out, which can move the gradients at and beside Te. In our tests it moved some heavy elements' by next to nothing, and Bi's in Bi₂Se₃ by over half."], "caution": "Some of these results are doubtful; see the notes after them.", "structure": {"cell": {"a": 6.73, "b": 4.335, "c": 10.981, "beta": 99.09}, "sites": [["Mg", "2e", 0.1511, 0.25, 0.0958], ["Ga", "2e", 0.4664, 0.25, 0.6155], ["Te", "2e", 0.0776, 0.25, 0.8336], ["Te", "2e", 0.5627, 0.25, 0.8529], ["Te", "2e", 0.7501, 0.25, 0.4701]], "relaxed_in": "r²SCAN+rVV10", "starting_structure": "a calculated one from the Alexandria database"}, "values": {"sites": {"Mg": {"Vzz_1e21_V_per_m2": -0.82, "asymmetry": 0.43, "isotope": "25Mg", "quadrupole_coupling_size_MHz": 3.96, "highest_NQR_line_MHz": 1.15}, "Ga": {"Vzz_1e21_V_per_m2": -3.78, "asymmetry": 0.01, "Vzz_axis": "towards a neighbouring Te", "isotope": "69Ga", "quadrupole_coupling_size_MHz": 15.6, "highest_NQR_line_MHz": 7.82}, "Te1": {"Vzz_1e21_V_per_m2": 44.2, "asymmetry": 0.14}, "Te2": {"Vzz_1e21_V_per_m2": -39.6, "asymmetry": 0.28}, "Te3": {"Vzz_1e21_V_per_m2": -17.2, "asymmetry": 0.94}}}, "ground_state": {"method": "r²SCAN+rVV10", "program": "dft", "energy_above_hull_meV_per_atom": 106, "magnetic_order": "none"}, "notes_on_the_results": {"notes": ["By Löwdin's projections, Ga's p orbital along the axis of Vzz holds 0.64 electrons, and the two across it 0.60 each on average. These counts move charge from anions to cations, so they compare only between sites with like neighbours, and to about 0.03 electron. In our tests an imbalance of under 0.2 electron followed the gradient poorly.", "At Mg, Te1, Te2 and Te3, a coarser mesh of k-points may change the gradient by up to a quarter, or by 0.04 × 10²¹ V/m² where it is small.", "Where the asymmetry is near 1, Vzz's sign and axis say little."]}, "run_times": {"this_property": ["r²SCAN+rVV10 single point with electric field gradients, 2 runs (10 atoms): 24 s (640 k-points) and 42 s (1,300 k-points) on 16 vCPUs (AMD EPYC).", "r²SCAN+rVV10 single point (10 atoms, 288 k-points): 21 s on 16 vCPUs (AMD EPYC).", "Together these used 23 vCPU-minutes."]}}